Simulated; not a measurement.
{"formula": "TaNbPdPt", "space_group": "P4mm", "property": "orbital make-up of the electronic states", "method": {"name": "r²SCAN, with Löwdin's projections of the states", "program": "our DFT code", "known_error": "In our tests on 61 crystals, our DFT code and VASP agreed within 0.05 eV on a centre and 1 point on a share nine times in ten, but another choice of orbitals often changes a share by 10 to 60% of itself, and typically moves a centre by 0.1 eV, or by 0.3 for an early metal's d and 0.7 for a metal's p."}, "notes": ["Our DFT code projects the states on free atoms' orbitals, made orthogonal by Löwdin's method, and our own script averages over energy, so counts and shares are approximate.", "A shell's centre is the mean energy of the middle 80% of its filled states, over all its element's atoms, and its marks are the means around their 10% and 90% points. Its count includes its share of the bonds, so a formally empty shell has one too.", "Energies are from the Fermi level, and states are counted down to −12 eV, or −17 for Ta 5d and Nb 4d. A shell may have gaps between its marks, so its centre is a mean and needn't be a level. Weight in a distant band can pull a mark far out, and the centre too.", "Densities of states are of both spins, and are converged to about 5%, except beside narrow peaks and in dips. Those at the Fermi level are averaged over about 0.1 eV, so beside a steep edge they take in its tail.", "The rest of the states lies in shells that aren't named, such as most elements' outer s, or in no orbital, as between the atoms. Most metals' empty p shells aren't projected on, so their neighbours' counts and shares take in part of that weight.", "These states are calculated without spin–orbit coupling, which would split Pt 5d and Ta 5d."], "values": {"filled_shells": {"Ta 5d": {"electrons_per_atom": 3.8, "centre_eV": -3.0, "lower_mark_eV": -5.7, "upper_mark_eV": -0.8}, "Nb 4d": {"electrons_per_atom": 4.1, "centre_eV": -2.63, "lower_mark_eV": -5.3, "upper_mark_eV": -0.7}, "Pd 4d": {"electrons_per_atom": 9.1, "centre_eV": -3.8, "lower_mark_eV": -5.5, "upper_mark_eV": -1.9}, "Pt 5d": {"electrons_per_atom": 8.9, "centre_eV": -4.09, "lower_mark_eV": -5.8, "upper_mark_eV": -1.8}}, "states_at_the_fermi_level_per_eV_per_atom": 0.55, "mean_states_per_eV_per_atom_in_ranges_from_the_fermi_level": {"−1.5 to 0 eV": 0.69, "−0.3 to 0 eV": 0.44, "0 to 0.3 eV": 0.72, "0 to 1.5 eV": 0.74}, "shares_at_the_fermi_level_percent": {"Nb 4d": 40, "Ta 5d": 26, "Pd 4d": 7, "Pt 5d": 7, "the rest": 21}, "states_at_the_fermi_level_per_eV_per_atom_of_its_element": {"Ta 5d": 0.58, "Nb 4d": 0.87, "Pd 4d": 0.15, "Pt 5d": 0.14}}, "structure": {"cell": {"a": 3.326, "c": 6.011}, "sites": [["Ta", "1a", 0, 0, 0], ["Nb", "1b", 0.5, 0.5, 0.2945], ["Pd", "1a", 0, 0, 0.5169], ["Pt", "1b", 0.5, 0.5, 0.7834]], "relaxed_in": "r²SCAN", "starting_structure": "a calculated one from the Alexandria database"}, "ground_state": {"method": "r²SCAN", "program": "our DFT code", "energy_above_hull_meV_per_atom": 58, "magnetic_order": "none"}, "notes_on_the_results": {"notes": ["Within 1.5 eV of the Fermi level the density of states, per eV and atom and averaged over about 0.1 eV, is highest (1.19) at −1.30 eV. Within 1.5 eV of the Fermi level it is lowest (0.39) at −0.30 eV."]}, "run_times": {"this_property": ["Our DFT code, r²SCAN single point with density of states (4 atoms, 726 k-points, 4,400-point k-mesh for the density of states): 63 s on 4 vCPUs (Intel Xeon)."]}}